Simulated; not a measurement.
{"material": "amorphous Si₁₁Se₈₉", "nominal_atomic_percent": {"Se": 89.0, "Si": 11.0}, "how_its_cells_were_made": "A learned potential (a NEP) cooled 6 melts of about 100 atoms (starting temperature 1200 K) at 0.7 K/ps, under 0.3 GPa, and another, PET-MAD, annealed them. VASP, in r²SCAN+rVV10 without spin, then relaxed each glass's atoms and volume at 0 K. The melts were cooled under a load, which was chosen to bring six trial glasses near their measured densities. So fast a quench leaves more disorder than a real glass has, and the composition may really crystallise or unmix.", "cell": "Number 4 of 6. One cell's values scatter about the glass's.", "atoms_in_the_cell": {"Se": 89, "Si": 11}, "structure": {"method": "A learned potential's quench, last relaxed in r²SCAN+rVV10 by our DFT code.", "cubic_cell_side_angstrom": 14.548, "positions_angstrom": {"Se": [[1.43, 10.59, 4.32], [1.74, 12.04, 0.9], [4.4, 9.13, 10.43], [5.49, 14.36, 9.61], [2.13, 8.79, 7.25], [12.94, 9.64, 5.98], [4.38, 3.33, 8.71], [3.17, 6.17, 11.94], [1.57, 14.32, 4.87], [9.93, 12.73, 2.36], [0.85, 13.9, 8.52], [11.91, 7.36, 0.78], [6.76, 1.41, 6.45], [7.38, 6.46, 4.75], [1.02, 10.19, 10.39], [7.03, 13.06, 1.16], [5.18, 4.2, 4.69], [13.47, 6.65, 11.91], [13.95, 4.34, 12.06], [11.09, 9.63, 0.87], [1.18, 3.2, 2.63], [7.49, 10.02, 13.85], [5.19, 8.08, 3.08], [4.35, 13.25, 13.01], [12.7, 1.43, 10.22], [5.19, 6.97, 11.08], [13.72, 13.16, 12.08], [0.67, 6.99, 6.88], [1.82, 9.74, 12.61], [13.24, 13.99, 1.04], [11.93, 12.09, 3.54], [13.3, 4.69, 4.94], [8.82, 2.24, 11.33], [10.44, 5.85, 3.29], [11.69, 12.09, 12.1], [3.45, 12.05, 7.36], [1.23, 2.82, 7.18], [9.95, 8.89, 9.25], [2.93, 7.28, 3.18], [7.76, 7.05, 0.47], [2.21, 1.25, 11.1], [8.52, 5.48, 9.61], [9.06, 2.27, 2.9], [6.89, 7.81, 6.56], [2.87, 1.56, 0.41], [7.7, 10.91, 11.72], [6.65, 11.17, 2.55], [5.22, 2.39, 12.3], [14.43, 12.08, 7.28], [7.25, 4.9, 1.44], [11.35, 3.27, 9.8], [1.11, 4.22, 13.62], [11.41, 6.97, 13.03], [5.04, 10.68, 6.21], [4.08, 12.81, 10.69], [8.04, 1.22, 13.28], [10.67, 3.84, 0.14], [5.3, 6.41, 7.69], [14.26, 10.98, 0.86], [4.64, 0.72, 6.1], [7.08, 11.48, 6.97], [10.53, 6.75, 10.06], [0.02, 9.09, 13.9], [3.9, 5.83, 5.95], [5.97, 0.3, 2.25], [12.36, 4.54, 7.99], [8.05, 4.56, 11.67], [8.12, 13.01, 5.48], [9.41, 9.54, 4.37], [3.04, 11.05, 2.67], [7.77, 9.32, 9.95], [13.09, 7.86, 7.45], [9.33, 5.19, 5.27], [6.63, 2.87, 8.46], [14.23, 3.53, 0.9], [2.46, 7.33, 0.87], [12.87, 1.08, 6.22], [11.58, 14.22, 9.07], [10.04, 0.23, 14.15], [13.92, 0.48, 13.54], [10.19, 13.4, 10.71], [1.88, 6.34, 9.92], [0.91, 5.05, 4.06], [3.71, 14.34, 1.73], [12.38, 1.21, 2.34], [12.96, 8.53, 3.86], [3.91, 2.32, 4.35], [5.16, 9.55, 14.19], [4.24, 5.85, 0.28]], "Si": [[1.69, 12.25, 5.87], [4.34, 1.69, 10.3], [13.59, 3.2, 6.66], [9.38, 4.33, 1.96], [3.59, 0.87, 12.91], [10.5, 1.8, 1.17], [8.54, 11.56, 3.78], [0.53, 0.7, 6.7], [2.36, 8.54, 9.53], [11.32, 9.93, 3.14], [5.58, 7.63, 0.83]]}}, "density": {"method": "The volume that VASP's r²SCAN+rVV10 gave after the learned potential's quench.", "known_error": "It was about 4% under the measured density in 32 chalcogenide glasses and films.", "g_per_cm3": 3.96}, "thermal_conductivity": {"method": "Calculated by the harmonic theory of Allen and Feldman, in r²SCAN+rVV10 without spin, by our plane-wave PAW DFT code. That relaxed the cell's atoms again at its volume, to 0.003 eV/Å, and found its force constants by perturbation theory, at 300 eV and Γ. They were interpolated to 4×4×4 wavevectors, with the long-ranged forces of the Born charges. A mode's diffusivity sums its couplings to the others by the heat flux, and we gave that sum's delta function a Gaussian's standard deviation of 0.39 meV, which is four spacings of the lower half of the modes. The modes have Bose–Einstein statistics, and the structure is frozen at every temperature. Anharmonicity, the long free paths of sound waves, any electrons' heat and a film's interfaces are left out.", "known_error": "It usually reads low, and it failed its check on changes. For about 35 chalcogenide glasses and films at room temperature, it gave a median of about 0.75 of the measured value, and 0.6 to 1.15 for eight in ten. Most bulk selenides read about 0.7, as did Ge₂Sb₂Te₅, the best-measured film, while one laboratory's films and two Te-rich glasses mostly read high. It followed the changes among bulk Ge–Ga–Se glasses, but among like tellurides it did worse than assuming none. Other temperatures are unchecked, and many such glasses soften or crystallise below 600 K.", "at_300_k_w_per_m_k": 0.12, "along_x_y_and_z_at_300_k_w_per_m_k": [0.118, 0.109, 0.134], "by_temperature_w_per_m_k": {"100 K": 0.111, "150 K": 0.116, "200 K": 0.118, "250 K": 0.12, "300 K": 0.12, "400 K": 0.121, "500 K": 0.121, "600 K": 0.122}}, "dielectric_response": {"method": "Perturbation theory in r²SCAN+rVV10 by our DFT code, on one shifted k-point, with the ions' part from the harmonic modes at Γ. One soft mode can dominate that part in a cell.", "known_error": "These weren't checked against measurements, and defect levels in a quenched cell's gap can inflate them. In 99 chalcogenide cells the electronic constant was a median 6% above that of a method in VASP, and the static one 9%.", "electronic_dielectric_constant": 6.39, "static_dielectric_constant": 7.79, "mean_born_charges_e": {"Se": -0.28, "Si": 2.28}}, "run_times": ["r²SCAN+rVV10 relaxation, perturbation theory with a field and Allen–Feldman sums in our DFT code (100 atoms): 1,116 s on 16 vCPUs (AMD EPYC)."]}